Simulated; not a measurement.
{"formula": "Na3Ba(NO3)4", "space_group": "R32", "property": "band gap", "method": {"name": "HSE06, without phonons or spin–orbit coupling", "program": "dft", "known_error": "In our tests HSE06 and r²SCAN disagreed on which magnets are half-metals, as on Co₂MnSi and Co₂FeSi, and we have no test of one spin's gap against measurement."}, "notes": ["HSE06 exaggerates a metal's splitting of the spins, and can make a half-metal of one that really has no such gap, or no moments.", "The calculation keeps the crystal's symmetry, so it could miss a gap that needs orbitals or charges to order, or atoms to pair.", "The remaining notes are on the crystal's structure and ground state.", "Without a U, r²SCAN can turn an insulating oxide or halide with moments into a metal.", "r²SCAN can give a metal moments that are too large, or that the real one lacks, and can choose the wrong order."], "caution": "The crystal's structure or ground state is in some doubt; see the notes after the results.", "structure": {"cell": {"a": 10.331, "c": 8.817}, "sites": [["Na", "9d", 0.5412, 0, 0], ["Ba", "3a", 0, 0, 0], ["N", "3b", 0, 0, 0.5], ["N", "9e", 0.4542, 0, 0.5], ["O", "9e", 0.5775, 0, 0.5], ["O", "9e", 0.8786, 0, 0.5], ["O", "18f", -0.0017, 0.2108, 0.8243]], "relaxed_in": "r²SCAN", "starting_structure": "a calculated one from the Alexandria database"}, "values": {"band_gap_eV": 0.0, "gap_of_one_spin_eV": 5.11, "sizes_of_the_largest_moments_within_atomic_spheres_μB": {"N": 0.11}}, "ground_state": {"method": "r²SCAN", "program": "dft", "energy_above_hull_meV_per_atom": 72, "band_gap_eV": 0.0, "magnetic_order": "ferromagnetic", "kind_of_order_is_decided_in_this_method": false}, "notes_on_the_results": {"notes": ["The valence and conduction bands overlap, by at least 0.08 eV.", "It is a half-metal in HSE06: the minority spin has a gap of 5.11 eV, with the Fermi level about 4.5 eV above the gap's lower edge.", "In r²SCAN it is a half-metal too.", "The remaining notes are on the crystal's structure and ground state.", "The magnetic order is undecided, since a rougher run with opposed spins, which are slight within the atomic spheres, ended near or below parallel spins and wasn't followed up."]}, "run_times": {"this_property": ["HSE06 single point with band energies (20 atoms, 4×4×4 k-mesh, bands at 3 k-points, spin-polarised): 2.3 min on 16 vCPUs (Intel Xeon)."]}}